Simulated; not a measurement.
{"formula": "La2(CN2)NCl", "space_group": "Cmmm", "property": "Bader charges", "method": {"name": "r²SCAN, with Bader's analysis of the density", "program": "our DFT code", "known_error": "In our tests on over 100 crystals, our DFT code's and VASP's mean charges of an element differed by 0.01 e in the median, and by about 0.3 e at most, in perchlorates, where our DFT code's match a calculation with all the electrons."}, "notes": ["A Bader charge is not an oxidation state: in a salt it's usually smaller, and in an alloy it also counts how the atoms share the space.", "Our own script averages the atoms' charges, and gives any maximum of the density on a bond between two like atoms of a non-metal or metalloid to those atoms.", "The remaining notes are on the crystal's structure and ground state.", "The gap in r²SCAN is typically 20 to 30% too narrow, by our tests."], "values": {"mean_charges_e": {"La": 1.99, "C": 1.76, "N": -1.65, "Cl": -0.8}, "mean_basin_volumes_Å3": {"La": 20.4, "C": 6.8, "N": 16.7, "Cl": 30.0}}, "structure": {"cell": {"a": 9.632, "b": 13.447, "c": 3.945}, "sites": [["La", "4g", 0.2116, 0, 0], ["La", "4j", 0, 0.3619, 0.5], ["C", "4e", 0.25, 0.25, 0], ["N", "4h", 0.3441, 0, 0.5], ["N", "8p", 0.1729, 0.3225, 0], ["Cl", "4j", 0, 0.1227, 0.5]], "relaxed_in": "r²SCAN", "starting_structure": "a measured one from the Crystallography Open Database"}, "ground_state": {"method": "r²SCAN", "program": "our DFT code", "energy_above_hull_meV_per_atom": 0, "magnetic_order": "none"}, "run_times": {"this_property": ["Our DFT code, r²SCAN single point with Bader charges (14 atoms, 150 k-points): 21 s on 4 vCPUs (AMD EPYC)."]}}